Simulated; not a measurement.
{"formula": "Zn3In5", "space_group": "P-1", "property": "electric field gradients and quadrupole couplings", "method": {"name": "r²SCAN", "program": "dft", "known_error": "In our tests on 74 crystals, 83 quadrupole couplings of various elements lay typically 10% from the measured ones, and within 25% four times in five, though small ones can be far off."}, "notes": ["The gradients are for atoms at rest. Vzz is the tensor's principal value of largest size. A coupling is the size of eQVzz/h, for the isotope's tabulated quadrupole moment Q (Stone, IAEA, INDC(NDS)-0833, 2021). A site's number counts its element's sites in the structure's order.", "Spin–orbit coupling is left out, which can move the gradients at and beside In. In our tests it moved some heavy elements' by next to nothing, and Bi's in Bi₂Se₃ by over half."], "caution": "Some of these results are doubtful; see the notes after them.", "values": {"sites": {"Zn1": {"Vzz_1e21_V_per_m2": -1.37, "asymmetry": 0.98, "isotope": "67Zn", "quadrupole_coupling_size_MHz": 4.03, "highest_NQR_line_MHz": 1.07}, "Zn2": {"Vzz_1e21_V_per_m2": -3.03, "asymmetry": 0.88, "isotope": "67Zn", "quadrupole_coupling_size_MHz": 8.94, "highest_NQR_line_MHz": 2.41}, "Zn3": {"Vzz_1e21_V_per_m2": 2.75, "asymmetry": 0.97, "isotope": "67Zn", "quadrupole_coupling_size_MHz": 8.11, "highest_NQR_line_MHz": 2.16}, "In1": {"Vzz_1e21_V_per_m2": 4.5, "asymmetry": 0.61, "Vzz_axis": "at 87° to its shortest bond (to Zn)", "isotope": "115In", "quadrupole_coupling_size_MHz": 84.0, "highest_NQR_line_MHz": 13.6}, "In2": {"Vzz_1e21_V_per_m2": 4.57, "asymmetry": 0.76, "Vzz_axis": "towards a neighbouring Zn", "isotope": "115In", "quadrupole_coupling_size_MHz": 85.4, "highest_NQR_line_MHz": 13.5}, "In3": {"Vzz_1e21_V_per_m2": 7.67, "asymmetry": 0.51, "Vzz_axis": "at 79° to its shortest bond (to Zn)", "isotope": "115In", "quadrupole_coupling_size_MHz": 143, "highest_NQR_line_MHz": 23.4}, "In4": {"Vzz_1e21_V_per_m2": 9.53, "asymmetry": 0.83, "Vzz_axis": "at 71° to its shortest bond (to Zn)", "isotope": "115In", "quadrupole_coupling_size_MHz": 178, "highest_NQR_line_MHz": 27.9}, "In5": {"Vzz_1e21_V_per_m2": 5.16, "asymmetry": 0.14, "Vzz_axis": "at 80° to its shortest bond (to Zn)", "isotope": "115In", "quadrupole_coupling_size_MHz": 96.3, "highest_NQR_line_MHz": 16.0}}}, "structure": {"cell": {"a": 7.307, "b": 7.288, "c": 7.148, "alpha": 82.74, "beta": 77.68, "gamma": 79.93}, "sites": [["Zn", "2i", 0.1837, 0.5073, 0.2176], ["Zn", "2i", 0.3513, -0.0172, 0.946], ["Zn", "2i", 0.2259, 0.9148, 0.6662], ["In", "2i", -0.1385, 0.1212, 0.6845], ["In", "2i", -0.0279, 0.7486, 0.9711], ["In", "2i", 0.2087, 0.5285, 0.6078], ["In", "2i", 0.3849, 0.1814, 0.375], ["In", "2i", 0.4535, 0.3541, 0.8871]], "relaxed_in": "r²SCAN", "starting_structure": "a calculated one from the Alexandria database"}, "ground_state": {"method": "r²SCAN", "program": "dft", "energy_above_hull_meV_per_atom": 65, "magnetic_order": "none"}, "notes_on_the_results": {"notes": ["By Löwdin's projections, In3's p orbital along the axis of Vzz holds 0.61 electrons, and the two across it 0.73 each on average; In4's p orbital along the axis of Vzz holds 0.59 electrons, and the two across it 0.78 each on average; In5's p orbital along the axis of Vzz holds 0.67 electrons, and the two across it 0.77 each on average. These counts move charge from anions to cations, so they compare only between sites with like neighbours, and to about 0.03 electron. In our tests an imbalance of under 0.2 electron followed the gradient poorly.", "At Zn1, Zn2 and Zn3, a coarser mesh of k-points may change the gradient by up to a quarter, or by 0.04 × 10²¹ V/m² where it is small.", "Where the asymmetry is near 1, Vzz's sign and axis say little.", "The remaining notes are on the crystal's structure and ground state.", "The crystal's relaxation moved far from the starting structure.", "Started from a learned potential's guess instead, DFT relaxes the crystal into another form, with space group P-1 and 22.43 Å³ per atom, which is 20 meV per atom lower, and which the energy above the hull doesn't count."]}, "run_times": {"this_property": ["r²SCAN single point with electric field gradients, 2 runs (16 atoms): 49 s (588 k-points) and 60 s (280 k-points) on 16 vCPUs.", "r²SCAN single point (16 atoms, 280 k-points): 45 s on 16 vCPUs (AMD EPYC).", "Together these used 41 vCPU-minutes."]}}